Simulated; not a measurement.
{"formula": "Rb3Ag2Cl5", "space_group": "Immm", "property": "effective masses", "method": {"name": "r²SCAN+rVV10 without spin–orbit coupling or phonons, as the bare bands' conductivity masses, averaged over each edge's carriers at 300 K", "program": "The DFT code and BoltzTraP2 26.3.1", "known_error": "In our tests against HSE06 with spin–orbit coupling, r²SCAN's mean masses were 8% off for the electrons of 12 semiconductors and 13% off for the holes of nine, which were mostly too light."}, "notes": ["A carrier's mass is the harmonic mean over directions.", "The distance to the next band is the least at one k-point, among the states within 0.1 eV of the edge.", "Coordinates of k are in the reciprocal axes of the conventional cell.", "The remaining notes are on the crystal's structure and ground state.", "r²SCAN+rVV10 puts Cu's and Ag's filled d levels too high, so such a compound's gap is typically 1 to 2 eV too narrow, and can close."], "structure": {"cell": {"a": 3.97, "b": 5.485, "c": 24.874}, "sites": [["Rb", "2a", 0, 0, 0], ["Rb", "4j", 0.5, 0, 0.3869], ["Ag", "4j", 0.5, 0, 0.2101], ["Cl", "2c", 0.5, 0.5, 0], ["Cl", "4i", 0, 0, 0.2819], ["Cl", "4j", 0.5, 0, 0.1077]], "relaxed_in": "r²SCAN+rVV10", "starting_structure": "a calculated one, made by putting other elements into a structure from the Materials Project or the Crystallography Open Database and relaxing it with the learned potential PET-OMat"}, "values": {"electron_mass_mₑ": 0.5, "electron_masses_by_direction_mₑ": {"along b": 0.45, "along a": 0.46, "along c": 0.6}, "electron_density_of_states_mass_mₑ": 0.48, "effective_density_of_conduction_states_at_300_K_per_cm3": 8.4e+18, "conduction_bottom_at": "Γ", "distance_to_the_next_conduction_band_eV": 1.17, "hole_mass_mₑ": 1.5, "hole_masses_by_direction_mₑ": {"along b": 0.54, "along a": 8.1, "along c": 42}, "hole_density_of_states_mass_mₑ": 4.2, "effective_density_of_valence_states_at_300_K_per_cm3": 2.2e+20, "valence_top_at": "zone-boundary point k = (0.5, 0.5, 0)", "distance_to_the_next_valence_band_eV": 0.01}, "ground_state": {"method": "r²SCAN+rVV10", "program": "dft", "energy_above_hull_meV_per_atom": 10, "magnetic_order": "none"}, "run_times": {"this_property": ["r²SCAN+rVV10 single point with band energies, 2 runs (10 atoms, 48 k-points): 8 s (bands at 47 k-points) and 12 s (bands at 36 k-points) on 4 vCPUs.", "r²SCAN+rVV10 single point with band energies, 4 runs (10 atoms, 48 k-points): from 10 s (bands at 174 k-points) to 22 s (bands at 320 k-points) on 16 vCPUs, summing to 54 s.", "BoltzTraP2, band interpolation and Boltzmann transport (10 atoms, 3 bands, 475 irreducible k-points): 14 s on 4 vCPUs (AMD EPYC).", "Together these used 17 vCPU-minutes."]}}